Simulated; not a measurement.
{"formula": "BaSr2CoO5", "space_group": "I4/mcm", "property": "electric field gradients and quadrupole couplings", "method": {"name": "r²SCAN+U (U = 2.3 eV on Co)", "program": "dft", "known_error": "In our tests on 74 crystals, none a known magnet or with a U, 83 quadrupole couplings lay typically 10% from the measured ones, but small ones can be far off, and in four salts with nearly degenerate d orbitals Fe's Mössbauer splittings were mostly 1.6 to 3 times too large."}, "notes": ["The gradients are for atoms at rest. Vzz is the tensor's principal value of largest size. A coupling is the size of eQVzz/h, for the isotope's tabulated quadrupole moment Q (Stone, IAEA, INDC(NDS)-0833, 2021). A site's number counts its element's sites in the structure's order.", "The gradients are those of the magnetic state, whose order, uneven filling of the orbitals or slight distortion can give a site a gradient or an asymmetry that the structure's symmetry forbids. Where it makes a site's atoms differ, the largest is given. An NQR line leaves out the hyperfine field of that order, which would split it.", "The remaining notes are on the crystal's structure and ground state.", "In our tests on oxides, the gap in r²SCAN with a U missed measured ones by 0.5 eV on average, and was about as often too wide as too narrow.", "r²SCAN+U can choose the wrong magnetic order, or give one to a crystal that really has none."], "structure": {"cell": {"a": 6.99, "c": 11.319}, "sites": [["Ba", "4a", 0, 0, 0.25], ["Sr", "8h", 0.1769, 0.6769, 0], ["Co", "4b", 0, 0.5, 0.25], ["O", "4c", 0, 0, 0], ["O", "16l", 0.1397, 0.6397, 0.3506]], "relaxed_in": "r²SCAN+U (U = 2.3 eV on Co)", "starting_structure": "a calculated one from the Alexandria database"}, "values": {"sites": {"Ba": {"Vzz_1e21_V_per_m2": -9.87, "asymmetry": 0.0, "isotope": "137Ba", "quadrupole_coupling_size_MHz": 56.3, "highest_NQR_line_MHz": 28.2}, "Sr": {"Vzz_1e21_V_per_m2": -7.62, "asymmetry": 0.27, "isotope": "87Sr", "quadrupole_coupling_size_MHz": 56.2, "highest_NQR_line_MHz": 9.32}, "Co": {"Vzz_1e21_V_per_m2": -2.55, "asymmetry": 0.0, "Vzz_axis": "along c", "isotope": "59Co", "quadrupole_coupling_size_MHz": 25.9, "highest_NQR_line_MHz": 5.56}, "O1": {"Vzz_1e21_V_per_m2": 0.57, "asymmetry": 0.0, "isotope": "17O", "quadrupole_coupling_size_MHz": 0.352, "highest_NQR_line_MHz": 0.105}, "O2": {"Vzz_1e21_V_per_m2": 2.74, "asymmetry": 0.58, "isotope": "17O", "quadrupole_coupling_size_MHz": 1.7, "highest_NQR_line_MHz": 0.482}}}, "ground_state": {"method": "r²SCAN+U", "program": "dft", "energy_above_hull_meV_per_atom": 0, "magnetic_order": "antiferromagnetic"}, "notes_on_the_results": {"notes": ["By Löwdin's projections, Co's d orbitals hold 6.91 electrons, and dxy + dx²−y² − (dxz + dyz)/2 − dz² is +0.04, with z along the axis of Vzz. These counts move charge from anions to cations, so they compare only between sites with like neighbours, and to about 0.03 electron. A positive imbalance makes Vzz more positive, but uneven p orbitals, which aren't counted, often outweigh it."]}, "run_times": {"this_property": ["r²SCAN+U single point with electric field gradients (36 atoms, 72 k-points, spin-polarised): 39 s on 16 vCPUs (AMD EPYC).", "r²SCAN+U single point (36 atoms, 72 k-points, spin-polarised): 33 s on 16 vCPUs (AMD EPYC).", "Together these used 19 vCPU-minutes."]}}